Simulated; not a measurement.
{"formula": "Ca2Pt3CuSi4", "space_group": "P-4m2", "property": "plasma frequency and Fermi velocity", "method": {"name": "r²SCAN", "program": "The DFT code and BoltzTraP2 26.3.1", "known_error": "In our tests on 28 metals, its plasma frequencies missed the measured ones by 13% in the median and were mostly too high, most of all in the magnets Fe and FeSn, at 1.7 and 2.6 times the measured."}, "notes": ["BoltzTraP2 interpolated the bands from 765 irreducible k-points. The sums over the Fermi surface are at 300 K, without spin–orbit coupling. The plasma frequency is Drude's, unscreened. All electrons are taken to have one mean free path λ, which isn't calculated. Correlations that make electrons heavier are left out."], "structure": {"cell": {"a": 4.16, "c": 9.9}, "sites": [["Ca", "2g", 0, 0.5, 0.2491], ["Pt", "1a", 0, 0, 0], ["Pt", "2g", 0, 0.5, 0.6268], ["Cu", "1b", 0.5, 0.5, 0], ["Si", "1c", 0.5, 0.5, 0.5], ["Si", "1d", 0, 0, 0.5], ["Si", "2g", 0, 0.5, 0.8708]], "relaxed_in": "r²SCAN", "starting_structure": "a calculated one from the Alexandria database"}, "values": {"plasma_frequency_eV": 4.86, "rms_fermi_velocity_1e5_m_per_s": 6.43, "resistivity_times_mean_free_path_1e-16_ohm_m2": 13.8, "lowest_plasma_frequency_eV": 2.79, "highest_plasma_frequency_eV": 5.62, "resistivity_times_mean_free_path_along_best_axis_1e-16_ohm_m2": 10.4, "resistivity_times_mean_free_path_along_worst_axis_1e-16_ohm_m2": 41.8}, "ground_state": {"method": "r²SCAN", "program": "dft", "energy_above_hull_meV_per_atom": 0, "magnetic_order": "none"}, "notes_on_the_results": {"notes": ["The plasma frequency is 5.62 eV in the ab plane and 2.79 along c, with a root mean square of 4.86. On their own k-mesh, these sums have 0.38 states per eV and atom at the Fermi level.", "The resistivity times λ is 10.4 × 10⁻¹⁶ Ω m² in the ab plane and 41.8 along c, with a harmonic mean of 13.8."]}, "run_times": {"this_property": ["r²SCAN single point with band energies (10 atoms, 256 k-points, bands at 56 k-points): 24 s on 4 vCPUs (AMD EPYC).", "r²SCAN single point with band energies, 6 runs (10 atoms, 256 k-points): from 14 s (bands at 126 k-points) to 30 s (bands at 765 k-points) on 16 vCPUs (AMD EPYC), summing to 2.1 min.", "BoltzTraP2, band interpolation and Boltzmann transport, 4 runs (10 atoms, 7 bands): from 7 s (56 irreducible k-points) to 13 s (765 irreducible k-points) on 4 vCPUs (AMD EPYC), summing to 37 s.", "Together these used 38 vCPU-minutes."]}}